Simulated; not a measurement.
{"formula": "CaMg2Sn2", "space_group": "P4/nmm", "property": "plasma frequency and Fermi velocity", "method": {"name": "r²SCAN", "program": "The DFT code and BoltzTraP2 26.3.1", "known_error": "In our tests on 28 metals, its plasma frequencies missed the measured ones by 13% in the median and were mostly too high, most of all in the magnets Fe and FeSn, at 1.7 and 2.6 times the measured."}, "caution": "Some of these results are doubtful; see the notes after them.", "structure": {"origin_choice": 2, "cell": {"a": 4.69, "c": 12.201}, "sites": [["Ca", "2c", 0.25, 0.25, 0.2484], ["Mg", "2a", 0.75, 0.25, 0], ["Mg", "2c", 0.25, 0.25, 0.6385], ["Sn", "2b", 0.75, 0.25, 0.5], ["Sn", "2c", 0.25, 0.25, 0.8597]], "relaxed_in": "r²SCAN", "starting_structure": "a calculated one from the Alexandria database"}, "values": {"plasma_frequency_eV": null, "rms_fermi_velocity_1e5_m_per_s": null, "resistivity_times_mean_free_path_1e-16_ohm_m2": null}, "ground_state": {"method": "r²SCAN", "program": "dft", "energy_above_hull_meV_per_atom": 77, "magnetic_order": "none"}, "notes_on_the_results": {"notes": ["The sums over the Fermi surface are at 300 K, without spin–orbit coupling. The plasma frequency is Drude's, unscreened. All electrons are taken to have one mean free path λ, which isn't calculated. Correlations that make electrons heavier are left out. The figures below failed a check, so they are only a guide, and aren't given as values.", "The plasma frequency is 4.51 eV in the ab plane and 0.80 along c, with a root mean square of 3.71. The root-mean-square velocity is 10.0 × 10⁵ m/s. On their own k-mesh, these sums have 0.14 states per eV and atom at the Fermi level.", "The resistivity times λ is 30.5 × 10⁻¹⁶ Ω m² in the ab plane and 274 along c, with a harmonic mean of 43.3.", "These figures fail our check of the slopes at some points, where the interpolated ones are about 15% too shallow.", "The remaining notes are on the crystal's structure and ground state.", "Another structure of this formula, one built by analogy with a form of BaMg₂Sn₂, in space group P4/nmm too but with its atoms arranged differently, lies 10 meV per atom below the crystal."]}, "run_times": {"this_property": ["r²SCAN single point with band energies (10 atoms, 196 k-points, bands at 40 k-points): 23 s on 4 vCPUs (Intel Xeon).", "r²SCAN single point with band energies, 16 runs (10 atoms, 196 k-points): from 7 s (bands at 320 k-points) to 93 s (bands at 2,313 k-points) on 16 vCPUs, summing to 9.2 min.", "BoltzTraP2, band interpolation and Boltzmann transport, 5 runs (10 atoms, 5 bands): from 7 s (40 irreducible k-points) to 16 s (1,276 irreducible k-points) on 4 vCPUs (AMD EPYC), summing to 47 s.", "BoltzTraP2, band interpolation and Boltzmann transport, 2 runs (10 atoms, 5 bands): 52 s (3,360 irreducible k-points) and 6.6 min (9,251 irreducible k-points) on 32 vCPUs (AMD EPYC).", "Together these used 6.5 vCPU-hours."]}}